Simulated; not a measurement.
{"formula": "RuS2", "space_group": "Pa-3", "property": "elastic stiffness", "method": {"name": "r²SCAN, from the stresses under strains of about 1% with the atoms relaxed, at 0 K", "program": "our DFT code", "known_error": "In our tests of r²SCAN on semiconductors and insulators without moments, the bulk modulus was typically 6% from the measured one (167 crystals), and the shear modulus 4%, mostly too high (57)."}, "notes": ["The constants are the independent ones, in Voigt's notation.", "The first three moduli are a polycrystal's, as Hill's means of Reuss's and Voigt's bounds, and they give the sound speeds and the Debye temperature. The hydrostatic bulk modulus is a single crystal's, in the limit of zero pressure. The minimum conductivity is Cahill's estimate of what vibrations alone would carry in the same solid fully disordered, at high temperature, and isn't the crystal's.", "An elastically stable crystal can still have unstable vibrations."], "structure": {"cell": {"a": 5.632}, "sites": [["Ru", "4a", 0, 0, 0], ["S", "8c", 0.3878, 0.3878, 0.3878]], "relaxed_in": "r²SCAN", "starting_structure": "a measured one from the Crystallography Open Database"}, "values": {"bulk_modulus_GPa": 183, "shear_modulus_GPa": 132, "young_modulus_GPa": 319, "poisson_ratio": 0.21, "elastically_stable": true, "elastic_constants_GPa": {"C11": 430, "C12": 59.4, "C44": 105}, "density_g_per_cm3": 6.14, "hydrostatic_bulk_modulus_GPa": 183, "bulk_modulus_bounds_GPa": [183, 183], "shear_modulus_bounds_GPa": [127, 137], "universal_anisotropy_index": 0.4, "bulk_over_shear_modulus": 1.39, "young_moduli_along_x_y_z_GPa": [416, 416, 416], "linear_compressibilities_along_x_y_z_per_TPa": [1.82, 1.82, 1.82], "longitudinal_sound_speed_km_per_s": 7.64, "transverse_sound_speed_km_per_s": 4.64, "mean_sound_speed_km_per_s": 5.12, "debye_temperature_K": 620, "minimum_lattice_thermal_conductivity_W_per_m_K": 1.6}, "measured": ["The measured hardness is 18.5 GPa, a mean Vickers hardness, under 0.98 N, by microindentation, on grains of the natural mineral (Young, thesis, 1961).", "A hardness depends on the load, and on the sample's defects and grain size.", "Measured: density 6.248 g/cm³ (laurite, X-ray density).", "Measured: density 6.43 g/cm³ (laurite).", "Measured: density 6.14 g/cm³ (C2 type)."], "ground_state": {"method": "r²SCAN", "program": "our DFT code", "energy_above_hull_meV_per_atom": 0, "magnetic_order": "none"}, "notes_on_the_results": {"notes": ["The remaining notes are on the crystal's structure and ground state.", "An estimate puts this formula's other structure higher. It rests on a stored DFT result in ABINIT's r²SCAN, shifted by a fit to the scale of our DFT code's r²SCAN. Only the shift depends on a structure that a learned potential relaxed.", "At its size, the gap in r²SCAN is typically 20 to 40% too narrow, by our tests, and can be under half the real one."]}, "run_times": {"this_property": ["Our DFT code, r²SCAN relaxation in a fixed cell for the elastic constants, 2 runs (12 atoms, 432 k-points, 4 steps): 35 to 59 s each on 16 vCPUs."]}}